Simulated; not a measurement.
{"material": "amorphous SiO₂/largely crystalline HfO₂ with an oxide layer of 50% Nd and 50% Sc", "family": "dipole layers between amorphous silica and largely crystalline hafnia", "design": {"dopant": "Sc", "codopant": "Nd", "share": 50}, "added_cations_1e14_per_cm2": {"Nd": 3.63, "Sc": 3.63}, "method": "Learned potentials made this structure. NEP89 quenched the two films, and PET-MAD relaxed them, and then, with every mass set to 25 u, melted the middle of the stack at 5000 K, held it at 3200 K for 4.5 ps, cooled it to 1400 K in 9 ps and then to 100 K, and relaxed it. r²SCAN in our DFT code at 500 eV (PAW, Γ point, dipole correction) then relaxed it for up to 12 steps, towards 0.12 eV/Å. Atoms tagged 0 stayed where the potentials put them, and those tagged 2 moved as one body. The undoped stacks' and crystalline oxides' values were calculated beforehand in our DFT code, with the same PAW files. A threshold shift is the vacuum step of a blank, which is the same stack with a layer of HfO₂, less this stack's. The learned potential is poor for open 4f shells, so it melted La in place of Nd, and only the DFT relaxation tells the two apart. There Nd is trivalent, with its 4f electrons held in the core, so their levels are left out of the gap.", "check_against_measurements": "This method missed its check: for six elements, differences between mean shifts were 0.32 V off, where 0.25 was allowed and predicting no change gives 0.44. That supports a large change's direction, and not its size. The other quantities are unchecked. No measured shift was compared for Nd. Measured with Sc alone, in other stacks: −0.05 V for a whole film of its oxide, with fixed charge taken out (Adachi et al., ECS Transactions 11(4), 157, 2007).", "limits": "There is no silicon channel, gate metal or fixed charge, and the layer was put at the interface by hand. The potentials have no explicit long-range electrostatics. PET-MAD's energies favour large dipoles more than r²SCAN's do, so it probably exaggerates differences between layers. The slab's free faces can set its gap. The melt's height is fixed by an assumed volume for each oxide, which the added thickness mostly repeats.", "note": "This is one small glass. Its step scatters from glass to glass by 0.6 to 1.2 V, depending on the layer, so only the mean of many is a prediction. A state's shares are as our DFT code divides it among the atoms, and another division would give other shares.", "caution": "Some of these results are doubtful; see the notes after them.", "zero_of_the_shifts": "The blank only adds HfO₂ to HfO₂, which should shift nothing, yet its vacuum step lies 0.26 ± 0.05 V from that of the stack with no layer, for an unknown cause. So the zero of these shifts is unsure by about that much, and those from the blank were mostly more negative than the measured ones.", "threshold_shift_of_all_cells_V": {"mean": -0.433, "standard_error": 0.063, "cells": 128, "mean_from_the_stack_with_no_layer": -0.168}, "r2SCAN": {"vacuum_step_hafnia_less_silica_eV": -1.388, "slab_gap_eV": 3.154, "highest_filled_state_shares": {"Si": 0.0, "O": 0.95, "Hf": 0.03, "Nd": 0.01, "Sc": 0.0}, "lowest_empty_state_shares": {"Si": 0.0, "O": 0.47, "Hf": 0.53, "Nd": 0.0, "Sc": 0.0}, "threshold_shift_V": -0.587, "largest_force_left_eV_per_angstrom": 0.066, "dopants": {"Nd": {"effective_coordination_number": 5.47, "oxygen_bond_angstrom": 2.422, "share_of_its_oxygens_on_Si": 0.52, "share_of_its_oxygens_on_Hf": 0.76}, "Sc": {"effective_coordination_number": 4.48, "oxygen_bond_angstrom": 2.045, "share_of_its_oxygens_on_Si": 0.61, "share_of_its_oxygens_on_Hf": 0.5}}, "Si_O_Si_bridges": 40, "oxygens_on_one_Si": 16, "O_O_bonds": 0}, "structure_from_the_learned_potentials": {"cell_angstrom": [10.5, 10.5, 29.0], "elements": "Si Si O O O Si O Si Si O O Si O O Si O O O O O O Si O O Si Si Si Si O O O Si O O O O Si O Si O O O O O Si O O O Si O O Si O Si O O Si O O O Si O Si O O O O O Si O Si O O O O Hf O Hf O Hf O O Hf O Hf Hf O O Hf O O O Hf O Hf O Hf O O O Hf O Hf O Hf Hf O Hf O O O O O O O O O O O O Hf O O O O Hf Hf O O Hf O O O Hf Hf Hf O Hf O O Hf O O O O Nd O Nd Sc O O O Sc Nd O O O Sc O O Sc O O Nd", "tags": "01101100010001111011011010111101100111011111110010010011101000001100010021211111222212222112121221111122111221211121212122121212122221222111221111111111111111111111", "positions_angstrom": [[5.265, 9.789, 6.167], [7.563, 5.769, 9.24], [0.795, 9.972, 14.226], [4.364, 3.748, 6.572], [8.618, 5.227, 10.356], [4.681, 4.015, 11.691], [2.082, 4.79, 7.223], [4.171, 7.804, 8.181], [0.012, 1.104, 6.894], [3.648, 0.552, 12.488], [4.382, 6.175, 7.9], [0.307, 8.926, 5.903], [2.952, 1.602, 7.377], [9.138, 1.548, 15.213], [9.323, 9.214, 11.098], [8.916, 5.846, 15.72], [7.758, 6.97, 13.727], [5.263, 8.869, 7.545], [0.708, 5.137, 11.243], [9.942, 2.908, 10.616], [6.665, 4.502, 8.693], [7.675, 8.64, 13.781], [1.815, 2.944, 9.079], [0.81, 10.486, 6.006], [4.33, 0.946, 13.922], [8.231, 9.89, 6.14], [0.819, 8.582, 13.34], [5.04, 6.853, 10.726], [3.637, 4.717, 15.349], [1.234, 1.514, 12.113], [0.596, 0.721, 8.392], [3.654, 3.205, 15.966], [3.499, 2.107, 14.718], [3.448, 6.298, 5.531], [4.139, 8.991, 5.241], [9.323, 0.242, 10.569], [2.706, 1.499, 11.542], [7.702, 2.076, 9.658], [2.056, 1.378, 8.71], [0.23, 8.921, 11.86], [9.213, 8.27, 9.774], [8.569, 9.205, 15.026], [6.496, 6.724, 10.006], [9.652, 4.891, 13.529], [10.1, 4.495, 10.302], [3.344, 3.053, 11.692], [1.498, 8.148, 5.112], [10.365, 4.466, 8.699], [8.844, 1.766, 10.786], [6.758, 9.815, 5.481], [2.825, 8.132, 7.322], [6.445, 3.055, 9.413], [8.307, 6.558, 7.992], [2.994, 7.885, 5.714], [4.145, 7.862, 9.783], [2.806, 0.831, 10.038], [9.165, 6.271, 14.16], [8.932, 0.849, 6.531], [8.176, 9.09, 12.277], [9.318, 9.075, 5.213], [3.603, 5.219, 6.792], [0.397, 2.699, 6.784], [4.455, 2.186, 7.179], [5.073, 0.924, 6.342], [5.928, 3.226, 10.961], [4.32, 5.373, 10.886], [5.297, 2.321, 8.578], [10.45, 8.149, 7.321], [1.056, 3.74, 7.892], [10.311, 7.436, 13.994], [9.045, 8.014, 8.15], [8.076, 9.159, 7.573], [2.023, 5.742, 23.829], [7.517, 0.396, 18.492], [9.019, 5.742, 23.825], [7.341, 9.033, 19.315], [5.465, 9.156, 20.128], [2.891, 6.456, 16.452], [0.293, 8.334, 19.061], [0.192, 10.283, 19.384], [9.012, 2.932, 23.885], [2.018, 0.491, 23.835], [0.27, 1.783, 23.463], [0.274, 0.53, 21.879], [1.187, 3.72, 18.209], [9.025, 9.621, 22.365], [9.024, 0.493, 23.836], [0.269, 3.256, 22.076], [3.771, 7.031, 23.461], [6.799, 5.701, 17.691], [2.845, 4.985, 17.899], [5.52, 8.181, 23.888], [7.283, 5.041, 19.43], [5.516, 0.491, 23.821], [5.465, 9.269, 16.271], [7.278, 0.524, 21.879], [2.022, 4.369, 22.357], [1.228, 1.75, 19.122], [1.926, 8.255, 16.696], [6.986, 8.605, 17.371], [6.079, 1.825, 18.041], [3.992, 9.804, 17.599], [9.016, 4.367, 22.359], [7.257, 5.778, 21.879], [10.236, 6.584, 19.994], [2.901, 1.781, 20.273], [0.384, 5.688, 18.42], [5.514, 4.371, 22.361], [2.023, 2.934, 23.886], [8.342, 7.179, 19.498], [2.021, 8.184, 23.887], [2.212, 10.104, 20.116], [10.274, 10.31, 17.413], [4.262, 7.08, 18.279], [7.275, 8.502, 22.076], [4.445, 1.72, 19.23], [5.516, 5.739, 23.839], [9.009, 9.765, 20.287], [3.759, 0.522, 21.874], [2.279, 3.929, 20.181], [5.522, 9.613, 22.358], [5.513, 2.932, 23.886], [2.482, 7.202, 20.094], [3.772, 8.498, 22.068], [6.312, 0.585, 16.316], [3.766, 1.782, 23.455], [9.483, 3.599, 15.387], [3.768, 3.246, 22.06], [5.402, 4.786, 20.205], [7.27, 7.031, 23.463], [0.274, 8.502, 22.066], [0.275, 5.779, 21.874], [7.263, 3.252, 22.066], [3.652, 8.702, 19.304], [0.274, 7.035, 23.457], [2.022, 9.62, 22.359], [3.775, 5.775, 21.877], [3.617, 5.627, 19.642], [6.16, 8.976, 14.223], [4.473, 7.402, 15.453], [7.266, 1.785, 23.457], [9.026, 8.181, 23.888], [3.965, 10.11, 14.82], [9.131, 4.765, 20.278], [0.598, 2.922, 14.334], [1.995, 0.118, 16.273], [5.839, 1.308, 13.655], [1.564, 4.805, 13.3], [10.347, 1.279, 13.499], [5.087, 3.087, 16.702], [8.495, 1.86, 12.384], [2.392, 2.67, 16.869], [8.383, 0.184, 16.422], [6.2, 5.39, 15.67], [1.234, 5.828, 15.615], [7.509, 3.648, 14.895], [7.219, 3.193, 18.703], [6.881, 2.835, 13.23], [5.13, 7.489, 12.17], [10.052, 3.38, 17.228], [4.194, 8.31, 13.613], [2.262, 7.874, 13.307], [5.333, 4.233, 13.137], [10.24, 7.535, 16.811]]}, "structure_after_r2SCAN": {"cell_angstrom": [10.5, 10.5, 29.0], "elements": "Si Si O O O Si O Si Si O O Si O O Si O O O O O O Si O O Si Si Si Si O O O Si O O O O Si O Si O O O O O Si O O O Si O O Si O Si O O Si O O O Si O Si O O O O O Si O Si O O O O Hf O Hf O Hf O O Hf O Hf Hf O O Hf O O O Hf O Hf O Hf O O O Hf O Hf O Hf Hf O Hf O O O O O O O O O O O O Hf O O O O Hf Hf O O Hf O O O Hf Hf Hf O Hf O O Hf O O O O Nd O Nd Sc O O O Sc Nd O O O Sc O O Sc O O Nd", "tags": "01101100010001111011011010111101100111011111110010010011101000001100010021211111222212222112121221111122111221211121212122121212122221222111221111111111111111111111", "positions_angstrom": [[5.265, 9.789, 6.167], [7.554, 5.774, 9.237], [0.698, 9.966, 14.232], [4.364, 3.748, 6.572], [8.605, 5.232, 10.353], [4.599, 3.963, 11.63], [2.082, 4.79, 7.223], [4.171, 7.804, 8.181], [0.012, 1.104, 6.894], [3.568, 0.444, 12.426], [4.382, 6.175, 7.9], [0.307, 8.926, 5.903], [2.952, 1.602, 7.377], [8.99, 1.562, 15.098], [9.247, 9.23, 11.067], [8.741, 5.866, 15.649], [7.59, 6.979, 13.639], [5.263, 8.869, 7.545], [0.695, 5.18, 11.218], [9.939, 2.927, 10.634], [6.665, 4.502, 8.693], [7.513, 8.65, 13.687], [1.818, 2.942, 9.079], [0.81, 10.486, 6.006], [4.199, 0.897, 13.863], [8.231, 9.89, 6.14], [0.695, 8.582, 13.343], [4.99, 6.782, 10.688], [3.412, 4.691, 15.186], [1.166, 1.423, 12.065], [0.596, 0.721, 8.392], [3.451, 3.178, 15.815], [3.313, 2.057, 14.592], [3.448, 6.298, 5.531], [4.139, 8.991, 5.241], [9.285, 0.248, 10.516], [2.641, 1.433, 11.509], [7.719, 2.107, 9.603], [2.056, 1.378, 8.71], [0.13, 8.944, 11.866], [9.187, 8.26, 9.768], [8.387, 9.21, 14.944], [6.468, 6.708, 10.007], [9.525, 4.95, 13.446], [10.092, 4.515, 10.298], [3.291, 2.975, 11.647], [1.498, 8.148, 5.112], [10.365, 4.466, 8.699], [8.838, 1.78, 10.74], [6.758, 9.815, 5.481], [2.825, 8.132, 7.322], [6.442, 3.06, 9.4], [8.307, 6.558, 7.992], [2.994, 7.885, 5.714], [4.121, 7.845, 9.781], [2.794, 0.783, 10.009], [8.998, 6.303, 14.103], [8.932, 0.849, 6.531], [8.052, 9.109, 12.198], [9.318, 9.075, 5.213], [3.603, 5.219, 6.792], [0.397, 2.699, 6.784], [4.455, 2.186, 7.179], [5.073, 0.924, 6.342], [5.896, 3.19, 10.947], [4.277, 5.293, 10.769], [5.297, 2.321, 8.578], [10.45, 8.149, 7.321], [1.056, 3.74, 7.892], [10.134, 7.489, 13.991], [9.045, 8.014, 8.15], [8.076, 9.159, 7.573], [1.75, 5.739, 23.687], [7.304, 0.393, 18.397], [8.746, 5.739, 23.684], [7.091, 9.029, 19.21], [5.194, 9.158, 19.998], [2.748, 6.474, 16.359], [0.006, 8.326, 18.923], [-0.065, 10.272, 19.241], [8.739, 2.929, 23.743], [1.745, 0.488, 23.693], [-0.003, 1.78, 23.321], [0.001, 0.527, 21.737], [0.987, 3.714, 18.066], [8.752, 9.618, 22.224], [8.751, 0.49, 23.695], [-0.004, 3.253, 21.935], [3.498, 7.028, 23.319], [6.457, 5.664, 17.518], [2.639, 4.971, 17.753], [5.248, 8.178, 23.746], [7.003, 5.038, 19.239], [5.243, 0.488, 23.68], [5.303, 9.251, 16.165], [7.006, 0.521, 21.737], [1.749, 4.366, 22.216], [1.012, 1.743, 18.966], [1.81, 8.258, 16.67], [6.788, 8.599, 17.284], [5.855, 1.796, 17.903], [3.828, 9.835, 17.486], [8.743, 4.364, 22.217], [6.984, 5.775, 21.737], [9.968, 6.564, 19.848], [2.664, 1.777, 20.137], [0.156, 5.698, 18.278], [5.241, 4.368, 22.22], [1.75, 2.931, 23.744], [8.069, 7.166, 19.358], [1.748, 8.181, 23.745], [1.951, 10.091, 19.97], [10.119, 10.298, 17.252], [4.037, 7.074, 18.178], [7.002, 8.499, 21.934], [4.197, 1.749, 19.087], [5.243, 5.736, 23.698], [8.764, 9.756, 20.161], [3.486, 0.519, 21.732], [2.02, 3.936, 20.04], [5.249, 9.61, 22.216], [5.24, 2.929, 23.744], [2.22, 7.192, 19.946], [3.499, 8.495, 21.926], [6.144, 0.567, 16.196], [3.493, 1.779, 23.313], [9.316, 3.616, 15.26], [3.495, 3.243, 21.918], [5.149, 4.775, 20.074], [6.997, 7.028, 23.321], [0.001, 8.499, 21.924], [0.002, 5.776, 21.732], [6.99, 3.249, 21.925], [3.388, 8.697, 19.155], [0.001, 7.032, 23.315], [1.75, 9.617, 22.218], [3.502, 5.772, 21.735], [3.37, 5.62, 19.513], [5.991, 8.999, 14.099], [4.355, 7.356, 15.341], [6.994, 1.782, 23.315], [8.753, 8.178, 23.747], [3.793, 10.075, 14.766], [8.86, 4.765, 20.13], [0.453, 2.968, 14.225], [1.862, 0.105, 16.212], [5.7, 1.284, 13.599], [1.407, 4.867, 13.316], [10.251, 1.276, 13.44], [4.897, 3.078, 16.527], [8.43, 1.846, 12.321], [2.195, 2.646, 16.724], [8.23, 0.197, 16.306], [5.955, 5.298, 15.442], [1.062, 5.878, 15.532], [7.365, 3.662, 14.749], [6.984, 3.177, 18.539], [6.769, 2.775, 13.116], [5.002, 7.342, 12.167], [9.856, 3.387, 17.102], [4.055, 8.299, 13.509], [2.11, 7.817, 13.305], [5.217, 4.202, 13.088], [10.118, 7.529, 16.699]]}, "notes_on_the_results": {"known_limit": "Where our DFT code holds a lanthanide's 4f shell in the core, it uses pslibrary's PAW files with an added f projector. That projector was set by agreement with VASP, so a repeat in VASP isn't wholly independent. "}, "run_times": ["melt and quench of 2 cells with the learned potential PET-MAD, 64 runs (164 atoms): 2,202 to 6,378 s each on 4 vCPUs (AMD EPYC, Intel Xeon).", "r²SCAN relaxation in our DFT code, 128 runs (164 atoms): 132 to 704 s each on 16 vCPUs (AMD EPYC, Intel Xeon).", "HSE06 single point in our DFT code, 4 runs (164 atoms): 435 to 778 s each on 16 vCPUs (AMD EPYC)."]}